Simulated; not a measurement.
{"formula": "Li4NpTa3N8", "space_group": "R-3m", "property": "band gap", "method": {"name": "HSE06, without phonons or spin–orbit coupling", "program": "dft", "known_error": "We have no test on such magnets, and in our tests on four magnetic dioxides of actinides HSE06 missed the measured gap by 0.3 eV on average."}, "notes": ["Whether the gap is direct is left open, since the calculated cell is nearly 4 copies of a smaller one, whose bands it folds together.", "HSE06 with spin–orbit coupling isn't set up here for magnets.", "Spin–orbit coupling, which is left out, splits a partly filled f shell, and may change this gap markedly.", "The remaining notes are on the crystal's structure and ground state.", "A partly filled 5f shell has several states in r²SCAN, and a calculation can end in one that is up to 0.1 eV per atom above the lowest, with another gap and another ranking of the magnetic orders. In our tests, r²SCAN's volumes for metals with moments on uranium, plutonium or americium ran from 6% too small to 15% too large.", "The ground state's moments on neptunium are the spins alone, without the orbital moments that spin–orbit coupling brings. The real moments on neptunium, and their order, may be quite different, and in many such metals they vanish.", "r²SCAN can give a metal moments that are too large, or that the real one lacks, and can choose the wrong order."], "caution": "The crystal's structure or ground state is in some doubt; see the notes after the results.", "structure": {"cell": {"a": 6.325, "c": 15.212}, "sites": [["Li", "3a", 0, 0, 0], ["Li", "9e", 0.5, 0, 0], ["Np", "3b", 0, 0, 0.5], ["Ta", "9d", 0.5, 0, 0.5], ["N", "6c", 0, 0, 0.2392], ["N", "18h", 0.1612, 0.8388, 0.0948]], "relaxed_in": "r²SCAN", "starting_structure": "a calculated one from the Alexandria database"}, "values": {"band_gap_eV": 0.95, "gap_type": null, "least_direct_gap_eV": null, "band_gap_with_spin_orbit_eV": null}, "ground_state": {"method": "r²SCAN", "program": "dft", "energy_above_hull_meV_per_atom": 84, "band_gap_eV": 0.0, "band_gap_with_spin_orbit_eV": 0.0, "magnetic_order": "ferromagnetic", "kind_of_order_is_decided_in_this_method": false}, "notes_on_the_results": {"notes": ["The structure was relaxed as a metal's, since r²SCAN leaves it no gap.", "The remaining notes are on the crystal's structure and ground state.", "The magnetic order is undecided, since the lowest states are too close to rank with confidence.", "The ground state's Fermi level lies about 0.4 eV above a gap of about 0.7 eV, with 1 electron between them for every 16 atoms. DFT can miss strong correlation in the 5f bands of neptunium, so the real states at the Fermi level may be quite different."]}, "run_times": {"this_property": ["HSE06 single point with band energies, 2 runs (16 atoms, 108 k-points, bands at 6 k-points, spin-polarised): 6.8 to 9.3 min each on 16 vCPUs (Intel Xeon).", "PBEsol+U single point, 2 runs (16 atoms, 16 k-points, spin-polarised): 8 to 12 s each on 4 vCPUs (Intel Xeon).", "PBEsol+U search for the lowest filling of the orbitals (16 atoms, 16 k-points, spin-polarised, light settings): 2.7 min on 4 vCPUs (Intel Xeon).", "Together these used 4.5 vCPU-hours."]}}